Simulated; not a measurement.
{"formula": "TlDySe2", "space_group": "R-3m", "property": "point defect", "of": {"defect": "interstitial Se"}, "method": {"name": "DD-RSH-CAM supercell at one k-point, with the atoms held where r²SCAN+rVV10 left them after a search in PBEsol, and corrected for its size", "program": "VASP 6.6.1, with our DFT code for the band gap and the permittivities, our DFT code for the step to the valence-band top, and pydefect 0.10.1 for the correction", "known_error": "This sort of defect wasn't checked systematically, but donors' levels deeper than 0.1 eV were 0.4 eV from measured ones on average, and anion vacancies' 0.2 eV. Any check of this hybrid's levels against measurement, here or in the notes, used r²SCAN's step from the supercell's highest filled level to the valence-band top. None was repeated with the hybrid's own step, which is used here. That step is calculated in our DFT code, and is taken to be the same in VASP."}, "notes": ["Charges from 0 to −2 were calculated, in a supercell of 48 atoms whose images lie 11.5 Å apart. There, at one mean-value k-point, away from Γ, VASP relaxed nine defect structures with PBEsol, and then, with r²SCAN+rVV10, the best at each charge that the defect held. A relaxation stops, often at its first step in the second functional, once it is predicted to gain under 4 meV more in the first or 8 meV in the second, and that gain is counted. One that runs out of steps may have up to 50 meV left. The size correction (after Kumagai and Oba) uses a static permittivity of 19 to 25 by axis.", "Only its likeliest places were calculated, so a lower one may have been missed. Only the nearest neighbours are listed, so longer bonds may be left out.", "The remaining notes are on the crystal's structure and ground state.", "Dy is calculated as trivalent, with its 4f electrons held in the core, so their moment and levels are left out. Its PAW file is pslibrary's, regenerated with an added f projector that was set by agreement with VASP.", "The gap in r²SCAN+rVV10 is typically 20 to 30% too narrow, by our tests.", "The ground state's values with spin–orbit coupling are our DFT code's without it, plus the changes that VASP finds in r²SCAN, since our DFT code can't add it with our PAW files that hold 4f electrons in the core."], "values": {"host_band_gap_eV": 1.84, "stable_charges": [0, -2], "further_charges_may_be_stable": true, "transition_levels": [{"charges": "0/-2", "above_valence_band_eV": 0.85, "below_conduction_band_eV": 0.99}]}, "structure": {"cell": {"a": 4.127, "c": 23.085}, "sites": [["Tl", "3a", 0, 0, 0], ["Dy", "3b", 0, 0, 0.5], ["Se", "6c", 0, 0, 0.2353]], "relaxed_in": "r²SCAN+rVV10", "starting_structure": "a calculated one from the Materials Project"}, "ground_state": {"method": "r²SCAN+rVV10", "program": "our DFT code", "energy_above_hull_meV_per_atom": 0, "magnetic_order_without_4f_moments": "none"}, "notes_on_the_results": {"notes": ["VASP then ran DD-RSH-CAM on four of the defect's structures and on the perfect cell, with the atoms held. Those are the states that were stable in r²SCAN or might become so, and the hybrid hasn't tested any other charge. The valence-band top is the perfect cell's highest level, moved by DD-RSH-CAM's own step from its k-point to the true top, and the gap of 1.8 eV is DD-RSH-CAM's by our DFT code. These values leave out spin–orbit coupling, which narrows the ground state's gap by 0.09 eV. The 4f electrons of Dy are held in the core, so any band edge, level or trapping that they would bring is left out. The step from the perfect cell's highest filled level to the valence-band top is 0.74 eV, by two DD-RSH-CAM runs in our DFT code on r²SCAN+rVV10's structures: the perfect supercell at its one k-point, and the crystal's own cell on a k-mesh. Having only one k-point shifts that level, usually downwards through the exact exchange, and counting the step from it cancels that error. DD-RSH-CAM's share of exact exchange falls from 100% at short range to 13% at long range, which is the inverse of the crystal's electronic permittivity, and is half way between at 0.4 Å.", "As the Fermi level rises through the gap, the defect's charge goes from 0 to −2. (0/−2) lies 0.85 eV above the valence-band top and 0.99 eV below the conduction-band bottom. It takes more than one electron at once (negative U), and there the charge −1 lies 0.18 eV higher. No positive state was found to be stable in the gap.", "Counting from the valence-band top, the study from r²SCAN+rVV10's energies, in HSE06's gap of 1.7 eV, has (0/−1) at 0.60 eV; (−1/−2) at 0.79 eV. That puts (0/−1) 1.10 eV and (−1/−2) 0.91 eV below HSE06's conduction-band bottom. That study's energy at a charge of −1 isn't plain r²SCAN's, whose self-interaction tends to spread a carrier. The trapped hole's energy is taken from its orbital, as calculated in the same structure without that carrier.", "At a charge of −2, it has 3 Tl at 2.80 Å, 1 Dy at 2.84 Å and 4 Se at 3.19 to 3.22 Å. At a charge of 0, it has 1 Se at 2.37 Å and 1 Dy at 2.73 Å, and one Se atom has moved 1.2 Å away from it.", "With self-interaction taken out, the study in r²SCAN traps a hole 0.79 eV from the valence-band top, at a charge of −1. Methods can differ by half an eV or more on such a carrier, even on one structure.", "No run was made at a positive charge, since the search stops where PBEsol shows no level of the defect's own for more holes, so such a state isn't ruled out."]}, "run_times": {"this_property": ["Our DFT code, r²SCAN DFPT permittivity and Born charges with their ground state (4 atoms, 196 k-points, 256-point k-mesh for the field's response in a reduced basis, 2,376-point k-mesh for the sum of the electric susceptibility): 4.0 min on 4 vCPUs (AMD EPYC).", "Our DFT code, RPA@r²SCAN dielectric matrix at one q-point with its ground state (4 atoms, 4 k-points, 1,019 empty bands, 150 eV screening cutoff): 10 s on 16 vCPUs (Intel Xeon).", "Our DFT code, DD-RSH-CAM single point (4 atoms, 196 k-points): 49 s on 16 vCPUs (Intel Xeon).", "Our DFT code, DD-RSH-CAM's screened stand-in single point with band energies (4 atoms, 196 k-points, bands at 3 k-points): 60 s on 16 vCPUs (Intel Xeon).", "Our DFT code, r²SCAN single point, 2 runs (4 atoms): 5 s (100 k-points) and 6 s (392 k-points) on 4 vCPUs (AMD EPYC).", "Our DFT code, r²SCAN single point with band energies, 4 runs (4 atoms): from 5 s (100 k-points, bands at 26 k-points) to 7 s (196 k-points, bands at 4 k-points) on 4 vCPUs, summing to 23 s.", "Our DFT code, HSE06 single point with band energies (4 atoms, 196 k-points, bands at 3 k-points): 51 s on 16 vCPUs (Intel Xeon).", "Our DFT code, r²SCAN DFPT Γ-point phonons, permittivity and Born charges with their ground state (4 atoms, 196 k-points, 256-point k-mesh for the field's response in a reduced basis, 2,376-point k-mesh for the sum of the electric susceptibility): 2.6 min on 16 vCPUs (Intel Xeon).", "pydefect, finite-size charge corrections, 16 runs: 2 to 3 s each on 4 vCPUs, summing to 33 s.", "Our DFT code, DD-RSH-CAM single point of the perfect supercell for the step to the valence-band top (48 atoms, 1 k-point): 84 s on 16 vCPUs (Intel Xeon).", "Our DFT code, DD-RSH-CAM single point with band edges for the step to the valence-band top (4 atoms, 196 k-points): 43 s on 16 vCPUs (Intel Xeon).", "Its runs, timed or not, include those on the perfect crystal, and the semilocal search for the defect's structures."]}}